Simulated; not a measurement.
{"formula": "Ba2SnSbP", "space_group": "P2_1/m", "property": "Seebeck coefficient against doping and temperature", "of": {"carriers": "holes"}, "method": {"name": "Boltzmann equation at a constant relaxation time, on r²SCAN's bands with spin–orbit coupling and without rVV10", "program": "The DFT code and BoltzTraP2 26.3.1", "known_error": "In our tests on six undoped semimetals at 300 K, it had the wrong sign in four, and missed the measured coefficients by 9 to 177 μV/K. In later tests with the DFT code on ScAs and WSi₂, whose bands overlap by over 1 eV, it had the right signs, and missed their small coefficients by up to 7 μV/K. In our tests on 18 doped crystals with gaps under 1 eV in r²SCAN, it missed 76 measured coefficients by 24 μV/K in the median, and nine in ten by under 100. Our checks add no k-points between the lines that a note describes, so a value can occasionally be off by several times what they show, above all where many bands cross near an edge, as in a supercell."}, "notes": ["The undoped values hang on the gap, and the coefficient above all on the assumption that electrons and holes have the same relaxation time.", "Each mass is that of one parabolic band with as many holes and the same conductivity or Seebeck coefficient. Those are of the holes alone, and count the undoped crystal's own among them.", "The values without an axis are for grains of all orientations side by side. In so low a symmetry the axes are the conductivity's principal ones, which are found anew at each doping and temperature.", "While one sign of carrier conducts, the coefficient depends on how the relaxation time changes with energy, and not on its length. The second set of values has scattering in proportion to the density of states, which in doped crystals missed measurements by more, nearly always falling short, and sometimes had the wrong sign.", "The highest power factor is sought among the dopings of 10¹⁷ to 10²¹ per cm³ that give the coefficient the carriers' own sign, and leave the Fermi level within 0.5 eV of the gap.", "Doping only moves the Fermi level in the static crystal's bands, which is crude at 10²¹ per cm³. Phonon drag and polarons are left out, and whether the crystal can be so doped or so heated isn't calculated."], "caution": "Some of these results are doubtful; see the notes after them.", "structure": {"cell": {"a": 7.829, "b": 4.581, "c": 10.985, "beta": 108.64}, "sites": [["Ba", "2e", 0.2207, 0.25, 0.388], ["Ba", "2e", 0.2229, 0.25, 0.9827], ["Sn", "2e", 0.4982, 0.25, 0.7966], ["Sb", "2e", 0.6952, 0.25, 0.3485], ["P", "2e", 0.8293, 0.25, 0.8177]], "relaxed_in": "r²SCAN+rVV10", "starting_structure": "a calculated one from the Alexandria database"}, "values": {"net_doping_per_cm3": [1e+18, 1e+19, 1e+20, 1e+21], "seebeck_coefficient_microvolt_per_K": {"300 K": [-68, 212, 154, 14], "600 K": [-82, -36, 165, 33], "900 K": [-84, -68, 90, 55]}, "seebeck_coefficient_with_scattering_by_density_of_states_microvolt_per_K": {"300 K": [-209, -142, 143, -1], "600 K": [-138, -143, 12, 5], "900 K": [-111, -113, -72, 15]}, "seebeck_coefficient_by_axis_microvolt_per_K": {"best conducting": {"300 K": [-121, 163, 160, 20], "600 K": [-124, -89, 191, 43], "900 K": [-126, -114, 49, 66]}, "second": {"300 K": [105, 306, 151, 5], "600 K": [51, 122, 151, 15], "900 K": [49, 74, 170, 34]}, "third": {"300 K": [-154, -13, 116, 41], "600 K": [-124, -140, 28, 91], "900 K": [-118, -123, -76, 125]}}, "conductivity_over_relaxation_time_1e18_per_ohm_m_s": {"300 K": [0.34, 0.41, 3.0, 24], "600 K": [1.9, 1.8, 3.2, 23], "900 K": [4.2, 4.0, 4.2, 22]}, "conductivity_over_relaxation_time_by_axis_1e18_per_ohm_m_s": {"best conducting": {"300 K": [0.62, 0.63, 4.7, 40], "600 K": [3.8, 3.3, 4.6, 39], "900 K": [8.3, 7.8, 6.9, 37]}, "second": {"300 K": [0.26, 0.53, 4.1, 31], "600 K": [1.4, 1.5, 4.6, 29], "900 K": [2.9, 3.0, 5.1, 27]}, "third": {"300 K": [0.13, 0.081, 0.33, 2.2], "600 K": [0.68, 0.57, 0.38, 2.5], "900 K": [1.3, 1.2, 0.73, 2.7]}}, "undoped_seebeck_coefficient_microvolt_per_K": {"300 K": -107, "600 K": -86, "900 K": -86}, "undoped_seebeck_coefficient_with_scattering_by_density_of_states_microvolt_per_K": {"300 K": -202, "600 K": -137, "900 K": -110}, "undoped_seebeck_coefficient_by_axis_microvolt_per_K": {"best conducting": {"300 K": -150, "600 K": -127, "900 K": -127}, "second": {"300 K": 24, "600 K": 42, "900 K": 46}, "third": {"300 K": -132, "600 K": -121, "900 K": -118}}, "undoped_conductivity_over_relaxation_time_1e18_per_ohm_m_s": {"300 K": 0.36, "600 K": 2.0, "900 K": 4.2}, "undoped_conductivity_over_relaxation_time_by_axis_1e18_per_ohm_m_s": {"best conducting": {"300 K": 0.69, "600 K": 3.8, "900 K": 8.4}, "second": {"300 K": 0.26, "600 K": 1.4, "900 K": 2.9}, "third": {"300 K": 0.14, "600 K": 0.69, "900 K": 1.3}}, "undoped_carriers_of_each_sign_per_cm3": {"300 K": 2.5e+18, "600 K": 1.5e+19, "900 K": 3.5e+19}, "fermi_level_below_the_valence_band_top_eV": {"300 K": [-0.07, -0.04, 0.03, 0.33], "600 K": [-0.11, -0.09, 0.0, 0.32], "900 K": [-0.14, -0.12, -0.04, 0.3]}, "conductivity_mass_in_electron_masses": {"300 K": [0.87, 0.88, 0.93, 1.2], "600 K": [0.95, 0.95, 0.97, 1.2], "900 K": [1.0, 1.0, 1.0, 1.3]}, "seebeck_mass_in_electron_masses": {"300 K": [1.5, 1.5, 1.4, 0.48], "600 K": [1.2, 1.2, 1.1, 0.55], "900 K": [1.0, 0.99, 0.96, 0.63]}, "highest_power_factor_over_relaxation_time_1e10_W_per_m_K2_s": {"300 K": 7.2, "600 K": 12, "900 K": 13}, "doping_at_that_power_factor_per_cm3": {"300 K": 1e+20, "600 K": 2e+20, "900 K": 4e+20}, "seebeck_coefficient_at_that_power_factor_microvolt_per_K": {"300 K": 157, "600 K": 136, "900 K": 117}, "gap_of_these_bands_eV": 0.09}, "ground_state": {"method": "r²SCAN+rVV10", "program": "dft", "energy_above_hull_meV_per_atom": 45, "magnetic_order": "none"}, "notes_on_the_results": {"notes": ["The undoped crystal's own electrons and holes change the coefficient by 10 μV/K or more up to 10¹⁹ per cm³ at 300 K, up to 10²⁰ at 600 K and up to 10²⁰ at 900 K, and the second set's often at heavier doping and lower temperature too. Those values, of which some even have their sign reversed, hang on the gap, and on giving electrons and holes the same relaxation time. r²SCAN usually makes a gap too narrow. HSE06 gives these bands a gap of 0.23 eV.", "The bands have a gap of 0.09 eV, against a gap of 0.11 eV without spin–orbit coupling. A narrow gap or an overlap can change much with the method, and these results with it.", "Within 0.3 eV of their top, the valence bands have maxima at a point near k = (0, 0.07, 0) (2 valleys). Here k is in the reciprocal axes of the conventional cell. Valleys with a barrier of under 15 meV between them count as one. Where two bands cross, the interpolation can make the crossing look like a valley.", "The sums count the calculated bands' states within 1.2 eV of the band edges, with BoltzTraP2's limit on the Fermi function's argument (fd._FD_XMAX) set to 60. For the second set, our script finds the mean squared velocity at each energy in bins of 0.005 meV, on up to eight randomly shifted k-meshes.", "BoltzTraP2 interpolated the bands from 677 k-points that symmetry leaves distinct, and misses further points near the edges by about 1 meV. The crystal's lattice planes lie up to 10.4 Å apart, so each k-point near a band edge was put on a line of 12 across the zone, at right angles to those planes. As a check, the sums were repeated with lines of half as many, and with a Fourier series that is smoother from one line to the next, and on a coarser mesh of the interpolated bands, each time with other random shifts. That changes the given tables of Seebeck coefficients and conductivities by 1% or less, with a coefficient's size taken as at least 86 μV/K and at most 500.", "The remaining notes are on the crystal's structure and ground state.", "In r²SCAN+rVV10, a gap as narrow as this crystal's is often half the real one, or less."]}, "run_times": {"this_property": ["r²SCAN single point, 2 runs (10 atoms): 9 s (30 k-points) and 17 s (96 k-points) on 4 vCPUs (AMD EPYC).", "r²SCAN single point with band energies (10 atoms, 60 k-points, bands at 113 k-points): 13 s on 16 vCPUs (AMD EPYC).", "r²SCAN single point with band energies, 2 runs (10 atoms, 60 k-points): 20 s (bands at 26 k-points) and 21 s (bands at 31 k-points) on 4 vCPUs (AMD EPYC).", "r²SCAN+SOC single point with band energies, 4 runs (10 atoms, 48 k-points): from 15 s (bands at 29 k-points) to 59 s (bands at 213 k-points) on 16 vCPUs (AMD EPYC), summing to 2.3 min.", "r²SCAN+SOC single point with band energies, 2 runs (10 atoms, 48 k-points, bands at 170 k-points): 81 s to 2.1 min each on 16 vCPUs (Intel Xeon).", "BoltzTraP2, band interpolation and Boltzmann transport, 4 runs (10 atoms, 6 bands): from 13 s to 26 s (both of those: 677 irreducible k-points) on 4 vCPUs (AMD EPYC), summing to 83 s.", "BoltzTraP2, band interpolation and search for valleys (10 atoms, 6 bands, 343 irreducible k-points): 9 s on 4 vCPUs (AMD EPYC).", "Together these used 1.8 vCPU-hours."]}}